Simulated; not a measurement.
{"formula": "RbVF4", "space_group": "Cmmm", "property": "refractive index and optical absorption", "method": {"name": "r²SCAN+U by independent particles, moved to HSE06's gap, without excitons, local fields, phonons or spin–orbit coupling", "program": "dft", "known_error": "We have no test on magnets, and in our tests on 54 other crystals with direct gaps over 1.2 eV, it missed the refractive index measured below the gap by 3% on average."}, "notes": ["The onsets share the error of HSE06's gap. In our tests on 44 magnetic insulators of 3d metals, HSE06 missed the measured gap, mostly an edge of absorption, by 0.7 eV on average, and was usually too wide.", "The remaining notes are on the crystal's structure and ground state.", "In our tests on five chlorides and bromides, the gap in r²SCAN with a U was up to 1.5 eV too narrow. We have tested no fluoride, whose gap may be several eV too narrow.", "r²SCAN+U can choose the wrong magnetic order, or give one to a crystal that really has none.", "With a U, an order of the d orbitals can distort a crystal far more than it really does."], "caution": "Some of these results are doubtful; see the notes after them.", "values": {"refractive_index_at_long_wavelengths": 1.48, "electronic_permittivity": 2.18, "refractive_index_at_589_nm": 1.49, "refractive_index_at_589_nm_by_polarisation": {"along a": 1.47, "along b": 1.48, "along c": 1.51}, "birefringence_at_long_wavelengths": 0.041, "birefringence_at_589_nm": 0.043, "abbe_number": 64, "onset_of_direct_absorption_at_1_per_μm_eV": 4.88, "onset_above_band_gap_eV": 1.31, "onset_of_direct_absorption_at_10_per_μm_eV": 4.95, "direct_absorption_at_589_nm_per_μm": 0, "efficiency_of_an_ideal_solar_cell_0.5_μm_thick_by_direct_absorption_percent": 0.1}, "structure": {"cell": {"a": 5.5, "b": 5.529, "c": 6.426}, "sites": [["Rb", "2a", 0, 0, 0], ["V", "2c", 0.5, 0, 0.5], ["F", "4f", 0.25, 0.25, 0.5], ["F", "4l", 0, 0.5, 0.2054]], "relaxed_in": "r²SCAN+U (U = 1 eV on V)", "starting_structure": "a calculated one from the Materials Cloud three-dimensional crystals database, as copied in the data set Massive Atomic Diversity"}, "ground_state": {"method": "r²SCAN+U", "program": "dft", "energy_above_hull_meV_per_atom": 28, "magnetic_order": "antiferromagnetic"}, "notes_on_the_results": {"notes": ["Every transition is moved up by 1.84 eV, which makes the least direct gap 3.59 eV, as in HSE06. The band gap in HSE06 is 3.57 eV, and without phonons nothing is absorbed between the two.", "The transition across r²SCAN+U's least direct gap is forbidden or nearly so: its Kane energy 2|p|²/m is under 0.01 eV. No transition at that point up to 3.0 eV higher has a mean Kane energy of 1 eV.", "Direct absorption that is under 1 per μm, but can still matter in a thick piece, begins at the least direct gap of 3.59 eV.", "Some polarisation reaches 1 per μm at 4.87 eV, but from 5.05 to 5.69 eV none does, and only at 6.33 eV do they all. By axis, it is first reached at 4.92 eV along a, 4.87 eV along b and 6.33 eV along c. In between, the strongest absorption falls back to 0.01 per μm, at 5.10 eV.", "Up to 11 eV, the mean ε₂, smoothed, has peaks of 0.26 at 5.0 eV, 0.76 at 6.4 eV, 1.2 at 7.5 eV and 1.9 at 10.2 eV.", "The shift exceeds the gap that it corrects, so the strength of the absorption near the edge is uncertain. Where that absorption is strong, the index is uncertain too, even at long wavelengths. In a magnet one shift for all transitions is crude, and those within an ion's own shell, which colour many such crystals, are missing.", "A weaker band lies below the main absorption, and the onset at 1 per μm may be either's.", "The remaining notes are on the crystal's structure and ground state.", "The crystal's structure is within 0.1 Å of space group P4/mmm.", "The crystal's relaxation began in space group P4/mmm with 6 atoms in the primitive cell, and didn't keep that symmetry.", "The crystal lies 28 meV per atom above another structure of this formula, one built by analogy with a form of RbMnF₄, in space group Pbcm."]}, "run_times": {"this_property": ["HSE06 single point with band energies (12 atoms, 32 k-points, bands at 3 k-points, spin-polarised): 29 s on 16 vCPUs (AMD EPYC).", "r²SCAN+U single point with independent-particle optics, 2 runs (12 atoms, 200 k-points, spin-polarised): 62 s (1 k-point for the optics, 29 empty bands) and 13 min (51 empty bands) on 4 vCPUs (AMD EPYC).", "Together these used 63 vCPU-minutes."]}}